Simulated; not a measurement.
{"formula": "Cu3Hf3S8", "space_group": "R-3m", "property": "relaxed structure and formation energy", "method": {"name": "r²SCAN", "program": "dft", "known_error": "On compounds other than oxides and halides in our tests, it missed measured formation enthalpies by 0.06 eV per atom and volumes by 1.6% on average. Its competing phases and elements may have used any of our builds. Put on one zero, their energies agreed within 0.13 meV per atom in nine of ten, but about one magnetic run in fifty ended in another state."}, "notes": ["A learned potential took the relaxation's first steps, and DFT finished it. No distortion of lower symmetry was looked for, except any that an order of spins or orbitals brings, so the crystal may be unstable against one.", "The values with spin–orbit coupling rest on a further run, with no atom moved and the spins started along c. All the others leave it out.", "The hull is built from a list of measured and predicted phases of these elements, in the same method. Most of those were relaxed by a learned potential and then loosely by DFT, which in a few left the potential's cell as it was.", "In our tests the cohesive energies of 22 transition metals missed by 0.4 eV per atom on average, and a compound carries its elements' errors in proportion.", "A label such as Cu1 counts that element's sites, in the structure's order.", "The formation energy is relative to fcc Cu, hcp Hf and orthorhombic S₈.", "Our list of phases has no other structure of this formula, so none was compared.", "r²SCAN can give a metal moments that are too large, or that the real one lacks, and can choose the wrong order."], "caution": "Some of these results are doubtful; see the notes after them.", "structure": {"cell": {"a": 7.304, "c": 17.658}, "sites": [["Cu", "3a", 0, 0, 0], ["Cu", "6c", 0, 0, 0.3824], ["Hf", "9d", 0.5, 0, 0.5], ["S", "6c", 0, 0, 0.2492], ["S", "18h", 0.1601, 0.8399, 0.084]], "relaxed_in": "r²SCAN", "before_relaxation": {"source": "a calculated one from the Alexandria database", "space_group": "R-3m", "cell": {"a": 7.325, "c": 17.778}, "sites": [["Cu", "3a", 0, 0, 0], ["Cu", "6c", 0, 0, 0.3821], ["Hf", "9d", 0.5, 0, 0.5], ["S", "6c", 0, 0, 0.249], ["S", "18h", 0.1599, 0.8401, 0.0843]]}}, "values": {"formation_energy_eV_per_atom": -1.236, "energy_above_hull_meV_per_atom": 23, "cohesive_energy_eV_per_atom": 5.12, "band_gap_eV": 0.0, "states_at_fermi_level_per_eV_per_atom": 0.26, "unenhanced_sommerfeld_coefficient_mJ_per_K2_per_mol_of_atoms": 0.61, "density_g_per_cm3": 6.0, "volume_Å3_per_atom": 19.42, "magnetic_order": "antiferromagnetic", "kind_of_order_is_decided_in_this_method": true, "net_moment_μB_per_formula_unit": 0.0, "formation_energy_with_spin_orbit_eV_per_atom": -1.234, "band_gap_with_spin_orbit_eV": 0.0, "states_at_fermi_level_with_spin_orbit_per_eV_per_atom": 0.26, "dimensions_of_bonding": 3, "is_polar": false, "nearest_neighbours_Å": {"Cu–S": 2.28, "Hf–S": 2.53}, "neighbours": {"Cu1": "6 S at 2.51 Å [CuS₆ octahedron]", "Cu2": "4 S (3 at 2.28 and 1 at 2.35 Å) [CuS₄ tetrahedron, angles 106 to 113°]", "Hf": "6 S (4 at 2.53 and 2 at 2.56 Å) [HfS₆ octahedron]", "S1": "1 Cu at 2.35 Å and 3 Hf at 2.56 Å", "S2": "2 Cu at 2.28 and 2.51 Å and 2 Hf at 2.53 Å"}, "shortest_distances_of_other_pairs_Å": {"Cu–Hf": 3.62, "Hf–Hf": 3.65}, "lowest_mixture_of_other_formulas": [{"formula": "Cu4Hf7S16", "space_group": "R3m", "share_of_atoms": 0.827, "formation_energy_eV_per_atom": -1.464, "structure_is_by_analogy": true}, {"formula": "CuS", "space_group": "R-3m", "share_of_atoms": 0.122, "formation_energy_eV_per_atom": -0.293, "structure_is_from": "our own calculations"}, {"formula": "Cu3S2", "space_group": "P-42_1m", "share_of_atoms": 0.051, "formation_energy_eV_per_atom": -0.267, "structure_is_by_analogy": true}], "energy_above_that_mixture_meV_per_atom": 23}, "notes_on_the_results": {"notes": ["The states at the Fermi level are averaged over about 0.1 eV. Its bands overlap so little that this average may be what gives it most of them, so they and the Sommerfeld coefficient are only rough.", "Through its 6 S, Cu1 shares edges with 6 Hf, and corners with 6 Cu (Cu–S–Cu 128°). Through its 4 S, Cu2 shares corners with 3 Cu (Cu–S–Cu 128°) and 9 Hf. Through its 6 S, Hf shares edges with 2 Cu and 4 Hf, and corners with 6 Cu.", "The CuS in the mixture lies 8 meV per atom below a measured form, which is in space group P6_3/mmc (COD 9009723).", "The relaxed crystal is itself among the listed phases, one from Alexandria.", "It has no gap, as the valence and conduction bands overlap, by at least 0.19 eV.", "With spin–orbit coupling it has no gap, as the valence and conduction bands overlap by at least 0.19 eV. Without it there is none, as they overlap by at least 0.19 eV. The two overlaps come from different k-points, so a change in them needn't all be the coupling's."]}, "run_times": {"relaxation_and_ground_state": ["The learned potential PET-MAD, first guess at the structure, which DFT may not use (14 atoms): 13 s on 4 vCPUs (AMD EPYC).", "r²SCAN single point, 13 runs: from 11 s to 33 s (both of those: 14 atoms, 50 k-points, spin-polarised, light settings) on 4 vCPUs, summing to 4.6 min.", "r²SCAN single point, 9 runs (spin-polarised): from 11 s (28 atoms, 64 k-points, light settings) to 38 s (28 atoms, 200 k-points) on 16 vCPUs (AMD EPYC), summing to 3.1 min.", "r²SCAN relaxation (14 atoms, 5×5×5 k-mesh, 5 steps): 12 s on 16 vCPUs (AMD EPYC).", "r²SCAN single point (28 atoms, 196 k-points, spin-polarised): 4.2 min on 16 vCPUs (AMD EPYC).", "r²SCAN single point with band energies, 2 runs (28 atoms, 200 k-points, spin-polarised): 49 s (bands at 11 k-points) and 75 s (bands at 68 k-points) on 16 vCPUs (AMD EPYC).", "r²SCAN single point with density of states (28 atoms, 32 k-points, 256-point k-mesh for the density of states, spin-polarised): 28 s on 16 vCPUs (AMD EPYC).", "r²SCAN+SOC single point with density of states (28 atoms, 32 k-points, 256-point k-mesh for the density of states): 79 s on 16 vCPUs (AMD EPYC).", "r²SCAN+SOC single point with band energies (28 atoms, 32 k-points, bands at 10 k-points): 51 s on 16 vCPUs (AMD EPYC).", "Together these used 3.6 vCPU-hours."]}}